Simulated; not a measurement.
{"formula": "CrSnO2", "space_group": "R-3m", "property": "magnetic ground state among collinear orders", "method": {"name": "r²SCAN+U (U = 1 eV on Cr)", "program": "dft", "known_error": "On oxides and halides with a U in our tests, it told rightly whether a magnet has a net moment or is an antiferromagnet in 158 of 184, missed measured ordered moments by 0.3 μB on average, and gave an order to 10 of 11 that really have none. Its competing phases and elements may have used any of our builds. Put on one zero, their energies agreed within 0.13 meV per atom in nine of ten, but about one magnetic run in fifty ended in another state."}, "notes": ["The moments are spins alone, and a site's is that within a sphere whose radius is about 0.4 of its atom's shortest bond.", "The values with spin–orbit coupling rest on a further run, with no atom moved and the spins started along c. All the others leave it out.", "The polarisation is averaged over about 0.1 eV.", "Moments that are too large can reverse the polarisation's sign, as they do in iron."], "caution": "Some of these results are doubtful; see the notes after them.", "structure": {"cell": {"a": 3.062, "c": 19.649}, "sites": [["Cr", "3a", 0, 0, 0], ["Sn", "3b", 0, 0, 0.5], ["O", "6c", 0, 0, 0.3833]], "relaxed_in": "r²SCAN+U (U = 1 eV on Cr)", "starting_structure": "a calculated one from the Alexandria database"}, "values": {"magnetic_order": "ferromagnetic", "kind_of_order_is_decided_in_this_method": false, "net_moment_μB_per_formula_unit": 2.99, "magnetisation_T": 0.66, "site_moments_μB": {"Cr": 2.51}, "spin_polarisation_at_fermi_level_percent": 2, "with_spin_orbit": {"sizes_of_spin_moments_μB": {"Cr": 2.51}, "net_spin_moment_μB_per_formula_unit": 2.98}, "without_it_on_the_same_k_points": {"sizes_of_spin_moments_μB": {"Cr": 2.51}, "net_spin_moment_μB_per_formula_unit": 2.98}, "list_of_orders": [{"order": "parallel spins", "energy_meV_per_magnetic_atom": 0}, {"order": "spins opposed in none of the Cr–Cr pairs at 3.06 Å and all at 6.78 Å", "energy_meV_per_magnetic_atom": 1.3}, {"order": "spins opposed in 1/3 of the Cr–Cr pairs at 3.06 Å and 5/6 at 6.78 Å", "energy_meV_per_magnetic_atom": 4.1}, {"order": "spins opposed in 2/3 of the Cr–Cr pairs at 3.06 Å and 1/3 at 6.78 Å", "energy_meV_per_magnetic_atom": 7.8}]}, "ground_state": {"method": "r²SCAN+U", "program": "dft", "energy_above_hull_meV_per_atom": 95}, "notes_on_the_results": {"notes": ["By their coarse meshes of k-points, the list's energies can be several meV off.", "The magnetic order is undecided, since the lowest states are too close to rank with confidence. One of them has opposed spins and no net moment, and the values are for another.", "This is the lowest state found from nine collinear starts. The list's distances and energies, per Cr, are from rougher runs with fewer k-points, on the structure relaxed from parallel spins. With the full k-points, and relaxed only where that promised a gain, the best other state lies 1.0 meV per Cr higher. The list leaves out further states, from +8.0 up.", "The electrons with a U may settle in several states, and this is the lowest that a search found in this cell.", "The crystal comes out as a metal with its U, which suits insulators: a U favours moments, and an order of charges or orbitals that would open a gap can be missed."]}}